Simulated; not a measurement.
{"material": "amorphous Ge₁₈Si₁₇Se₆₅", "family": "chalcogenide glasses", "design": {"Ge": 18, "As": 0, "Sb": 0, "Si": 17, "Ga": 0, "chalcogens": {"Se": 100}}, "nominal_atomic_percent": {"Ge": 18, "Si": 17, "Se": 65.0}, "method": "A learned potential (a NEP fitted to r²SCAN-D3) cooled 16 melts of about 400 atoms from 1400 K at 0.5 K/ps in LAMMPS. The melts were cooled under 0.1 GPa, which was then released. The densities and neighbours are the potential's, at 300 K, over the 16 that stayed amorphous. The mean coordination counts an atom's neighbours, which lie within 1.18 times the sum of the covalent radii. The neighbours are counted in the same way. The rest are means over small cells, which the potential quenched faster. r²SCAN-D3 in the DFT code relaxed the atoms without spin, in a cell whose volume the potential had set, and HSE06 was run on the result. A gap lies between a cell's highest filled and lowest empty levels at Γ. The gap without tail states leaves about four orbitals per hundred atoms out of each band. The formation energy is from the elements' crystals, with no correction. The quench is many orders of magnitude faster than any real melt's, and the glass has no hydrogen or pores, so a deposited film may be denser or lighter. This composition may crystallise or unmix when it is really melted. In tests r²SCAN-D3 lowered the potential's resting cells by 20 to 75 meV/atom, so the potential's structures are approximate.", "check_against_measurements": {"summary": "This method's density was compared with 44 bulk chalcogenide glasses. It was 5% low on average and 12% low at worst, and a change between any two was off by 4.4% (root mean square). Between like glasses of one series it did no better than keeping the volume of an atom constant. The error follows the composition, for a reason that is unchecked. Ge–As–Se glasses with at most 25% Ge and at least 60% Se were 6 to 10% too light and GeS₂ 12%, while selenides with 33 to 40% Ge were within 2%, glasses with Ga within about 3%, and tellurides 0 to 5% too light. The number density is the same quantity over the known mean mass, so it has the same errors. No deposited film was compared, and nor was any gap, formation energy or coordination number.", "properties": {"density": {"bar": "met", "least_change_taken_as_resolved": "13%"}, "number density": {"bar": "met", "least_change_taken_as_resolved": "13%"}}}, "density_g_per_cm3": {"mean": 3.546, "standard_error": 0.015}, "atoms_per_nm3": {"mean": 30.865, "standard_error": 0.129}, "mean_coordination": {"mean": 2.686, "standard_error": 0.002}, "formation_energy_ev_per_atom": {"mean": -0.29, "standard_error": 0.003}, "r2scan_gap_ev": {"mean": 1.116, "standard_error": 0.036}, "r2scan_gap_without_tail_states_ev": {"mean": 1.919, "standard_error": 0.04}, "hse06_gap_ev": {"mean": 1.573, "standard_error": 0.044}, "hse06_gap_without_tail_states_ev": {"mean": 2.502, "standard_error": 0.046}, "each_glass_density_g_per_cm3": [3.584, 3.579, 3.548, 3.499, 3.481, 3.566, 3.57, 3.555, 3.438, 3.666, 3.46, 3.605, 3.49, 3.552, 3.598, 3.537], "neighbours": {"Ge": {"Ge": {"number": 0.097, "distance_angstrom": 2.552}, "Si": {"number": 0.004, "distance_angstrom": 2.507}, "Se": {"number": 3.611, "distance_angstrom": 2.424}}, "Si": {"Ge": {"number": 0.005, "distance_angstrom": 2.507}, "Se": {"number": 3.996, "distance_angstrom": 2.293}}, "Se": {"Ge": {"number": 1.0, "distance_angstrom": 2.424}, "Si": {"number": 1.045, "distance_angstrom": 2.293}, "Se": {"number": 0.013, "distance_angstrom": 2.386}}}, "small_cells": {"asked": 6, "relaxed": 6, "with_hse06": 6, "whose_relaxation_ended_early": 0, "with_crystalline_order": 0}, "run_times": ["a learned potential's quench at 0.5 K/ps in LAMMPS, 4 melts to a run, 4 runs (400 atoms): 5,835 to 7,990 s each on 4 vCPUs (AMD EPYC).", "a learned potential's quench of 6 small cells in LAMMPS (80 atoms): 318 s on 4 vCPUs (AMD EPYC).", "r²SCAN-D3 relaxation, 6 runs (78 to 82 atoms): 130 to 655 s each on 16 vCPUs (AMD EPYC, Intel Xeon).", "r²SCAN-D3 single point, 6 runs (78 to 82 atoms): 11 to 18 s each on 16 vCPUs (AMD EPYC, Intel Xeon).", "HSE06 single point, 6 runs (78 to 82 atoms): 26 to 86 s each on 16 vCPUs (AMD EPYC, Intel Xeon)."]}